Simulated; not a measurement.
{"defect": "a dangling bond on Si, backed by two O and one Si", "passivant": "O", "place": "1.4 Å into the amorphous SiO₂ from interface 1, strained Si₀.₇₅Ge₀.₂₅(110) under SiO₂", "stack": "SiO₂ on strained Si₀.₇₅Ge₀.₂₅(110)", "series": ["one dangling bond's passivants (at H123, a dangling bond on Si, backed by two O and one Si) in a stack of SiO₂ on strained Si₀.₇₅Ge₀.₂₅(110), by the passivant", "O on the dangling bonds in a stack of SiO₂ on strained Si₀.₇₅Ge₀.₂₅(110)", "O, at the dangling bond that H123 leaves in a stack of SiO₂ on Si(110), and in stacks of the same bonding, by the channel's share of Ge"], "model": "The clean cell has 231 atoms and is 10.9 × 11.5 Å in the plane. It repeats 19 Å of Si₀.₇₅Ge₀.₂₅ and 12 Å of amorphous SiO₂, with no vacuum. In the plane the Si₀.₇₅Ge₀.₂₅ has r²SCAN's lattice constant of Si (a = 5.444 Å). The alloy has its share of Ge in each plane, at random, but its atoms that bond to the film's anions are all Si, and so are those that bear H. Its band edges are those of a 16-atom cell, which in r²SCAN lay within 0.06 eV (about 10% of the gap) of the mean of six random 64-atom ones. The film is one small, fully bonded network of about 2.3 g/cm³, which stands in for the glass. The channel's atoms with one, two and three bonds to O number 10, 1 and 0 at interface 1, and 10, 0 and 0 at interface 2. The cell has the bonds of a model of SiO₂ on Si(110). That is one of 48 networks that were annealed by switching bonds under a model of springs, with six H atoms on chosen sorts of site. The learned potential PET-MAD relaxed the lowest, and r²SCAN chose among eight for a low energy, a clean gap, a small field in the channel and a usual density. The cell was aged until 47 anneals and pushes with PET-MAD proposed nothing that r²SCAN put 0.01 eV lower. r²SCAN then relaxed its atoms and its period. A real interface has many local structures, and this is only one.", "method": "Plane-wave PAW DFT in our DFT code, with waves that fade out about a cutoff of 510 eV and end at 561, the one k-point (¼, ¼, ¼) and 0.01 eV of Gaussian smearing. The meta-GGA r²SCAN and the screened hybrid HSE06 each relaxed all the atoms, at a fixed lattice. The learned potential PET-MAD, which knows no charge, relaxed 12 starts of the bare defect and 84 with the passivant, and proposed their forms. Rough neutral single points, and then the relaxed states' orbitals, suggested which charges could be stable with the Fermi level between about -1.6 and 2.5 eV on HSE06's scale below. No charge past ±4 was tried, nor past ±2 in a cell that differs from the clean one only by an O atom or an added H. r²SCAN relaxed the likeliest forms, and any that were built by rule, with the charge +1, 0 or −1 when bare and 0 or −1 with the passivant. In each charge that the passivated one held, it also relaxed any new form among the lowest two that another learned potential found from those forms and 32 or more distortions. For the passivated defect that search had two rounds, whose starts and forms are counted together, repeats included. The second had more and other distortions, and handed up to twice as many forms to r²SCAN. HSE06 relaxed the lowest of them, and further starts. Each charge's lowest state was then solved again with a free spin and a search for lower electronic states. A charge counts only if it stays at the defect, and its periodic images are removed by this study's own solution of Komsa and Pasquarello's model for layered dielectrics. The single points are only of the charges that HSE06 holds. So small a cell can't show a shallow level. A layer's band edges are calculated apart, in the same functional on a k-mesh, and lined up by the potential at its inner atoms. They are the bulk material's, and lack a thin layer's confinement, though a monolayer's are those of the lone sheet. A crystal's have r²SCAN's shift from spin–orbit coupling, which nothing else has, and a glass's lie in the tails of its bands. No energy has vibrations or temperature.", "known_errors": "Against 10 measured activation energies of H₂'s reaction with dangling bonds and of the H's loss, with zero-point terms, HSE06 was 0.35 eV off on average (16% of their size). That missed our marks, but beat predicting no change between like cases. The others' mean misses were: HISS 0.36 eV (17%), r²SCAN 0.39 eV (18%). At the Si and Ge of a channel, its barriers counted from H₂ in the gas were on average 0.33 eV too low (21%), and its energies to free an H atom 0.48 eV too high (18%). Some of the measured barriers count from H₂ dissolved in the oxide, which could move that first error by 0.1 eV (6%) either way. Those are all in Si, SiGe, SiC or SiO₂, and no other material's, passivant's or step's energy was checked. r²SCAN's anharmonic X–H stretches were on average 2.6% from 12 measured ones, some of them on free surfaces. That failed our check, as it did no better between like cases than predicting no change. Against 10 measured levels of dangling bonds at Si and SiC under SiO₂, HSE06 was 0.58 eV off on average (28% of the gap). That failed our check, as it did no better between like cases than predicting no change. On Si its +1/0 levels were on average 0.31 eV too low (28%), and its 0/−1 levels 0.13 eV too high (12%). On SiC those of a C adatom over a second-layer C, which may not be the measured centre, were 2.01 eV too high (62%). Against 46 measured levels of main-group defects in bulk crystals, placed in the middle of such stacks' channels, HSE06 gave a value for 43, and was 0.13 eV off on average (7% of the gap). That missed our marks, but beat predicting no change between like cases. Against 24 measured levels of transition metals placed likewise, HSE06 was 0.18 eV off on average (13% of the gap). That passed our check. Against 9 measured levels in insulators, which are less surely assigned, HSE06 gave a value for 7, and was 0.54 eV off on average (8% of the insulator's calculated gap), mostly too low. That missed our marks, but beat predicting no change between like cases. Against 36 measured valence offsets at insulators, HSE06 was 0.73 eV off on average (36% of their size), mostly too low. That missed our marks, but beat predicting no change between like cases. HSE06's isotropic hyperfine couplings were a median of 22% from 9 measured ones. That missed our marks, but beat predicting no change between like cases. A 4×4 k-mesh moved r²SCAN's formation energies of seven defects by up to 0.03 eV (about 1%) in a stack on Si that is 12 Å wide, and a Si vacancy's by 0.18 eV (about 5%) in one of 11 Å. The search for forms had one round unless the method says two, and it can miss a lower one, above all in a glass. After one round, a harder search put some charge over 0.1 eV lower in r²SCAN in 18 of 70 random defects, by 0.55 eV on average (19% of those formation energies) and up to 1.3. After two, a third round did so in 8 of 50 others, by 0.47 eV on average (23% of those formation energies) and up to 1.0. A state with fewer than two unpaired electrons had our DFT code's light search for lower electronic states, and its standard one lowered none of 180 such states. In 139 defects, VASP's r²SCAN levels on the same structures differed by 0.02 eV on average (0.8% of the first layer's HSE06 gap). In 73 cases drawn at random, a wider search from another seed found a passivated form over 0.1 eV lower in r²SCAN for 21, by up to 3.44 eV (74% of its binding energy). In 69 cases, VASP's r²SCAN binding energy on the same structures differed by 0.03 eV on average (0.5%).", "notes": ["The stack was built round an H atom at this site, so a larger passivant may have less room than one that was there as the insulator grew.", "In each charge the search preferred forms in which the passivant stays as a cap on that atom. One with other bonds can be lower.", "In HSE06 the passivant isn't only a cap, as it also bonds to other atoms: in charge −1, Si130. Such a charge's energies aren't those of one bond.", "Bare: The defect may have further levels in its own layer's wider gap, since a charge whose orbital lies in the bands of Si₀.₇₅Ge₀.₂₅ can't be kept on it here.", "Bare: At a level outside the gap of Si₀.₇₅Ge₀.₂₅, one of the two charges would in time give its carrier to those bands. It stays at the defect here, since this thin cell's gap is wider or its own atoms hold it.", "With the passivant: Other charges were tried only in r²SCAN, which gave none that HSE06 took up. This cell can't show a shallow level.", "With the passivant: The defect may have further levels in its own layer's wider gap, since a charge whose orbital lies in the bands of Si₀.₇₅Ge₀.₂₅ can't be kept on it here."], "conventions": "Edges, levels and orbitals count from each functional's own valence edge of Si₀.₇₅Ge₀.₂₅, where that layer comes nearest to the bare defect. A built-in field makes that edge vary with depth, which moves any energy that changes the charge. A binding energy is what it takes to remove the passivant, and a reaction energy is negative where passivation gives energy off. An energy at an edge or at mid-gap has the Fermi level there in Si₀.₇₅Ge₀.₂₅, and each defect in its lowest held charge. Atoms keep their numbers in the clean stack, added ones follow those, and z runs across the layers. Each near atom is at its periodic image nearest the defect, so a bond may cross the cell's edge. An IAO charge is an atom's charge in our DFT code's intrinsic atomic orbitals.", "band_edges_eV": {"HSE06": {"Si₀.₇₅Ge₀.₂₅": {"valence": 0.0, "conduction": 0.9}, "amorphous SiO₂": {"valence": -3.81, "conduction": 3.66}}, "HISS": {"Si₀.₇₅Ge₀.₂₅": {"valence": 0.0, "conduction": 1.16}, "amorphous SiO₂": {"valence": -4.32, "conduction": 4.22}}, "TASK": {"Si₀.₇₅Ge₀.₂₅": {"valence": 0.0, "conduction": 0.82}, "amorphous SiO₂": {"valence": -3.56, "conduction": 4.94}}, "r²SCAN": {"Si₀.₇₅Ge₀.₂₅": {"valence": 0.0, "conduction": 0.55}, "amorphous SiO₂": {"valence": -3.21, "conduction": 3.16}}, "G₀W₀ from HSE06, in the bulk crystal, on HSE06's scale, with no like correction to the defect's levels": {"known_error": "G₀W₀'s edges aren't shown to be better than the hybrids'. It has no vertex terms or vibrations, its gap of Si is 1.41 eV, or 26% over the 1.12 measured at room temperature, and a start from r²SCAN made seven crystals' gaps 6 to 15% narrower.", "Si₀.₇₅Ge₀.₂₅": {"valence": -0.55, "conduction": 0.61}}}, "binding_energy_eV": {"against a free O atom": {"with both in charge −1": {"HSE06": 8.39, "HISS": 8.73, "r²SCAN": 8.59}, "at the valence edge": {"HSE06": 6.81, "HISS": 6.65, "r²SCAN": 7.58}, "at mid-gap": {"HSE06": 7.6, "HISS": 7.71, "r²SCAN": 7.9}, "at the conduction edge": {"HSE06": 8.05, "HISS": 8.29, "r²SCAN": 8.18}}}, "reaction_energy_at_mid-gap_eV": {"exchanging atoms with O₂ molecules": {"HSE06": -4.89, "HISS": -5.18, "r²SCAN": -5.07}, "from H₂O, giving off H₂": {"HSE06": -2.27, "HISS": -2.42, "r²SCAN": -2.59}}, "effect on the gap of Si₀.₇₅Ge₀.₂₅": {"bare, it has a deep level in the gap; with the passivant, it has the charge −1 across the gap, as a fixed charge or an ionised acceptor": ["HSE06", "HISS", "r²SCAN"]}, "lowest_held_charges_as_the_Fermi_level_rises_through_that_gap": {"bare": {"HSE06": ["+1", "0"], "HISS": ["+1", "0"], "TASK": ["0"], "r²SCAN": ["+1", "0"]}, "passivated": {"HSE06": ["−1"], "HISS": ["−1"], "r²SCAN": ["−1"]}}, "charge_transition_levels_eV": {"bare": {"+1/0": {"HSE06": 0.35, "HISS": 0.49, "TASK": -0.01, "r²SCAN": 0.05}, "0/−1": {"HSE06": 1.23, "HISS": 1.6, "TASK": 1.16, "r²SCAN": 0.96}}, "passivated": "No deep level was found."}, "agreement_of_the_functionals": {"spread_of_the_binding_energy_at_mid-gap": "0.30 eV, or 4% of HSE06's binding energy", "all_give_the_reaction_with_the_elements_one_sign": true, "all_give_one_effect_on_the_gap": true}, "bare_at_mid-gap_in_HSE06": [{"charge": "0", "net_spin_moment_mu_B": 1, "atoms": [{"atom": "Si122", "bonds_angstrom": {"O228": 1.623, "O189": 1.63, "Si113": 2.337}, "bond_angles_degrees": [111.4, 112.2, 114.5], "iao_charge": 1.03, "iao_charge_in_the_clean_stack": 1.2}], "largest_move_of_a_host_atom_angstrom": {"within 5 Å": 0.04, "beyond": 0.02}, "hirshfeld_spins": {"Si122": 0.56, "Si113": 0.13}, "hyperfine_couplings_MHz": [{"atom": "Si122", "isotope": "Si-29", "isotropic": -709.2, "principal_values": [-823.1, -655.8, -648.6]}, {"atom": "Si113", "isotope": "Si-29", "isotropic": -157.4, "principal_values": [-186.9, -146.4, -138.8]}, {"atom": "O189", "isotope": "O-17", "isotropic": -50.6, "principal_values": [-64.8, -44.1, -42.9]}, {"atom": "O228", "isotope": "O-17", "isotropic": -46.8, "principal_values": [-63.7, -39.0, -37.7]}], "localised_orbitals": [{"eV": -0.23, "spin": "up", "filling": 1.0, "share_on_the_near_atoms": 0.67, "largest_shares": {"Si122": 0.37, "Si113": 0.14}}], "included_correction_for_periodic_images_eV": 0.0}], "passivated_in_HSE06": [{"charge": "−1", "net_spin_moment_mu_B": 0, "atoms": [{"atom": "O232", "bonds_angstrom": {"Si122": 1.596, "Si130": 1.611}, "bond_angles_degrees": [159.6], "iao_charge": -0.92}, {"atom": "Si122", "bonds_angstrom": {"O232": 1.596, "O228": 1.611, "O189": 1.62, "Si113": 2.338}, "bond_angles_degrees": [102.9, 106.2, 108.7, 109.3, 111.9, 117.1], "iao_charge": 1.51, "iao_charge_in_the_clean_stack": 1.2}, {"atom": "Si130", "bonds_angstrom": {"O163": 1.6, "O232": 1.611, "O175": 1.613, "O202": 1.622}, "bond_angles_degrees": [106.1, 106.3, 107.4, 109.4, 110.1, 117.3], "iao_charge": 1.83, "iao_charge_in_the_clean_stack": 1.81}, {"atom": "O224", "bonds_angstrom": {"Si133": 1.574, "Si139": 1.779}, "bond_angles_degrees": [137.5], "iao_charge": -0.94, "iao_charge_in_the_clean_stack": -0.91}], "new_bonds_angstrom": {"Si122–O232": 1.6, "Si130–O232": 1.61, "Si139–O224": 1.78}, "broken_bonds_angstrom": {"Si130–O224": 2.97}, "largest_move_of_a_host_atom_angstrom": {"within 5 Å": 1.27, "beyond": 0.63}, "included_correction_for_periodic_images_eV": 0.0, "near_atoms_angstrom": {"O232": [-0.7, -0.01, 0.39], "Si122": [0.7, 0.01, -0.39], "O189": [1.49, -1.33, 0.07], "O228": [1.49, 1.35, 0.01], "Si130": [-1.79, -0.36, 1.52], "Si113": [0.04, 0.14, -2.63], "O202": [-1.49, -1.84, 2.12], "O163": [-1.76, 0.87, 2.55], "O175": [-3.23, -0.44, 0.8], "O205": [-1.98, -2.36, -1.53], "O193": [-2.13, 2.36, -1.36], "Si157": [2.36, -2.54, -0.53], "Si154": [2.08, 2.8, -0.36], "Si117": [-1.08, -1.9, -2.83], "H129": [0.87, 1.67, 3.08], "Si118": [-1.23, 2.15, -2.71], "O186": [1.43, -3.51, -1.46], "O226": [3.48, -1.86, -1.46], "Si142": [-4.44, 0.4, 0.18], "Si139": [-2.97, 1.16, 3.69], "O224": [-2.67, -0.47, 4.35], "Si133": [-1.72, -1.13, 5.42]}}], "higher_forms_with_the_passivant": {"charge −1": {"r²SCAN": [{"eV_higher": 0.46, "net_spin_moment_mu_B": 0, "new_bonds_angstrom": {"Si122–O232": 1.59, "Si130–O232": 1.72}}, {"eV_higher": 0.5, "net_spin_moment_mu_B": 0, "new_bonds_angstrom": {"Si122–O232": 1.59, "Si130–O232": 1.71}}]}}, "charges_tried_and_not_held_with_the_passivant": {"r²SCAN": {"0": "a hole lay in the stack's own filled states, wholly or in part"}}, "run_times": ["r²SCAN relaxation in our DFT code, 8 runs (230 to 231 atoms): 51 to 164 s each on 16 vCPUs (AMD EPYC).", "search of the defect's forms with the learned potential PET-MAD, 3 runs (230 to 231 atoms): 288 to 803 s each on 16 vCPUs (AMD EPYC).", "r²SCAN single point with a search for lower states in our DFT code, 4 runs (230 to 231 atoms): 101 to 208 s each on 16 vCPUs (AMD EPYC).", "r²SCAN rough single points on the proposed forms in our DFT code, 5 runs (230 to 231 atoms): 49 to 129 s each on 16 vCPUs (AMD EPYC, AMD EPYC 9755).", "HSE06 relaxation in our DFT code (231 atoms): 279 s on 16 vCPUs (AMD EPYC).", "HSE06 single point with a search for lower states in our DFT code, 4 runs (230 to 231 atoms): 31 to 48 s each on one H200.", "HSE06 relaxation in our DFT code, 4 runs (230 atoms): 14 to 27 s each on one H200.", "HISS single point with a search for lower states in our DFT code, 4 runs (230 to 231 atoms): 48 to 81 s each on one H200.", "TASK single point with a search for lower states in our DFT code, 4 runs (230 to 231 atoms): 124 to 234 s each on 16 vCPUs (AMD EPYC).", "r²SCAN relaxation in our DFT code, 8 runs (231 atoms): 11 to 18 s each on one H100.", "relaxations with a learned potential, and not DFT, 2 runs (231 atoms): 6 to 8 s each on one shared H100.", "r²SCAN single point with a search for lower states in our DFT code (231 atoms): 11 s on one H100.", "HSE06 relaxation in our DFT code (231 atoms): 17 s on one H100.", "HSE06 single point with a search for lower states in our DFT code (231 atoms): 33 s on one H100.", "HISS single point with a search for lower states in our DFT code (231 atoms): 46 s on one H100."]}